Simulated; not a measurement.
{"formula": "CaB5O7F3", "space_group": "Cmc2_1", "property": "Seebeck coefficient against doping and temperature", "of": {"carriers": "electrons"}, "method": {"name": "Boltzmann equation at a constant relaxation time, on r²SCAN's bands with spin–orbit coupling", "program": "The DFT code and BoltzTraP2 26.3.1", "known_error": "In our only tests with gaps over 1 eV in r²SCAN, on three oxides and TiCoSb, whose gaps reach 2.2 eV, it fell short of all 14 measured coefficients, typically by a third."}, "notes": ["BoltzTraP2 interpolated the bands from 102 k-points that symmetry leaves distinct, and misses further points near the edges by about 1 meV.", "Each mass is that of one parabolic band with as many electrons and the same conductivity or Seebeck coefficient.", "The values without an axis are for grains of all orientations side by side.", "While one sign of carrier conducts, the coefficient depends on how the relaxation time changes with energy, and not on its length. The second set of values has scattering in proportion to the density of states, which in doped crystals missed measurements by more, nearly always falling short, and sometimes had the wrong sign.", "The highest power factor is sought among the dopings of 10¹⁷ to 10²¹ per cm³ that give the coefficient the carriers' own sign, and leave the Fermi level within 0.5 eV of the gap.", "Doping only moves the Fermi level in the static crystal's bands, which is crude at 10²¹ per cm³. Phonon drag and polarons are left out, and whether the crystal can be so doped or so heated isn't calculated.", "The remaining notes are on the crystal's structure and ground state.", "The gap in r²SCAN is typically 20 to 30% too narrow, by our tests."], "caution": "Some of these results are doubtful; see the notes after them.", "structure": {"cell": {"a": 9.895, "b": 8.38, "c": 7.947}, "sites": [["Ca", "4a", 0, 0.2393, 0], ["B", "4a", 0, 0.1726, 0.3772], ["B", "8b", 0.1338, 0.3618, 0.5769], ["B", "8b", 0.2362, 0.2328, 0.3245], ["O", "4a", 0, 0.3119, 0.4978], ["O", "8b", 0.1158, 0.1748, 0.2691], ["O", "8b", 0.1441, 0.2936, 0.7436], ["O", "8b", 0.2449, 0.3172, 0.4703], ["F", "4a", 0, 0.0317, 0.4782], ["F", "8b", 0.1304, 0.4685, 0.0884]], "relaxed_in": "r²SCAN", "starting_structure": "a calculated one from the Open Quantum Materials Database"}, "values": {"net_doping_per_cm3": [1e+18, 1e+19, 1e+20, 1e+21], "seebeck_coefficient_microvolt_per_K": {"300 K": [-434, -241, -84, null], "600 K": [-524, -327, -147, -17], "900 K": [-575, -378, -189, -39]}, "seebeck_coefficient_with_scattering_by_density_of_states_microvolt_per_K": {"300 K": [-385, -197, -55, null], "600 K": [-475, -280, -106, 24], "900 K": [-526, -329, -144, 8]}, "seebeck_coefficient_by_axis_microvolt_per_K": {"a": {"300 K": [-435, -242, -83, null], "600 K": [-524, -328, -147, -28], "900 K": [-577, -380, -191, -50]}, "b": {"300 K": [-434, -241, -84, null], "600 K": [-524, -327, -147, -11], "900 K": [-575, -377, -188, -34]}, "c": {"300 K": [-434, -241, -84, null], "600 K": [-524, -327, -147, -13], "900 K": [-575, -378, -188, -35]}}, "conductivity_over_relaxation_time_1e18_per_ohm_m_s": {"300 K": [0.044, 0.44, 4.3, null], "600 K": [0.043, 0.43, 4.1, 27], "900 K": [0.04, 0.4, 3.9, 23]}, "conductivity_over_relaxation_time_by_axis_1e18_per_ohm_m_s": {"a": {"300 K": [0.039, 0.39, 3.8, null], "600 K": [0.038, 0.38, 3.7, 26], "900 K": [0.036, 0.36, 3.5, 22]}, "b": {"300 K": [0.05, 0.5, 4.8, null], "600 K": [0.048, 0.48, 4.7, 29], "900 K": [0.046, 0.45, 4.4, 25]}, "c": {"300 K": [0.043, 0.43, 4.2, null], "600 K": [0.042, 0.42, 4.1, 25], "900 K": [0.04, 0.39, 3.8, 22]}}, "fermi_level_above_the_conduction_band_bottom_eV": {"300 K": [-0.06, 0.0, 0.12, null], "600 K": [-0.19, -0.06, 0.1, 0.47], "900 K": [-0.33, -0.15, 0.06, 0.42]}, "conductivity_mass_in_electron_masses": {"300 K": [0.64, 0.64, 0.66, null], "600 K": [0.66, 0.66, 0.68, 1.1], "900 K": [0.7, 0.7, 0.73, 1.2]}, "seebeck_mass_in_electron_masses": {"300 K": [0.63, 0.63, 0.63, null], "600 K": [0.63, 0.63, 0.64, 0.28], "900 K": [0.63, 0.63, 0.63, 0.44]}, "highest_power_factor_over_relaxation_time_1e10_W_per_m_K2_s": {"300 K": 3.3, "600 K": 9.0, "900 K": 14}, "doping_at_that_power_factor_per_cm3": {"300 K": 4e+19, "600 K": 1e+20, "900 K": 2e+20}, "seebeck_coefficient_at_that_power_factor_microvolt_per_K": {"300 K": -138, "600 K": -136, "900 K": -155}, "gap_of_these_bands_eV": 7.56}, "ground_state": {"method": "r²SCAN", "program": "dft", "energy_above_hull_meV_per_atom": 0, "magnetic_order": "none"}, "notes_on_the_results": {"notes": ["The bands have a gap of 7.56 eV, against a gap of 7.56 eV without spin–orbit coupling.", "Within 0.3 eV of their bottom, the conduction bands have minima at Γ (one valley).", "A null Seebeck coefficient at one doping is where the Fermi level would lie over 0.5 eV beyond the gap, which wasn't calculated."]}, "run_times": {"this_property": ["r²SCAN+SOC single point with band energies, 3 runs (32 atoms, 32 k-points): from 13 s (bands at 9 k-points) to 3.5 min (bands at 89 k-points) on 16 vCPUs, summing to 5.1 min.", "BoltzTraP2, band interpolation and Boltzmann transport (32 atoms, 36 bands, 102 irreducible k-points): 10 s on 4 vCPUs (AMD EPYC).", "BoltzTraP2, band interpolation and search for valleys (32 atoms, 36 bands, 102 irreducible k-points): 3 s on 4 vCPUs (AMD EPYC).", "Together these used 83 vCPU-minutes."]}}